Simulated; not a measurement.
{"material": "amorphous Si₇₉Ca₂₁ oxide", "family": "silicate glasses and oxynitrides", "design": {"base": "Si", "second": "Ca", "second_percent": 21, "third": null, "third_percent": 0, "fourth": null, "fourth_percent": 0, "nitrogen": 0}, "nominal_atomic_percent": {"Ca": 7.53, "O": 64.16, "Si": 28.32}, "method": "One cell of this glass, which learned potentials quenched from the melt and DFT then relaxed. One cell's values scatter about the glass's. Springs kept the hot anions from pairing. So fast a quench leaves more disorder than a real glass has, and the composition may really crystallise or unmix. VASP then calculated the cells in r²SCAN+rVV10 at one k-point, without spin. A cell counts as relaxed if no force is over 0.15 eV/Å. A learned potential proposes how the ions follow a strain or a field, and directions in which it slides are pinned. That can leave one cell's modulus a fifth too high. The moduli are Voigt's averages, an upper bound. Neighbours are counted within 1.32 times the cation's usual distance to its three nearest anions, and their means are over the cations. The mean bond length averages each kind of bond's median. The formation energy is from the elements' crystals and molecules, whose runs had their own cutoff and k-meshes, with no correction. The electrons' responses are plain r²SCAN's. The spectrum is of independent electrons on a finer mesh, with the empty bands raised by HSE06's shift. Tauc's line is fitted where α is 30,000 to 200,000 per cm, and no gap is given where it ends well below the cells' lowest transitions. The index is at 633 nm, from ε∞ in a finite field, with that spectrum's dispersion.", "check_against_measurements": {"summary": "Against measurements on dense films and bulk glasses of oxides and oxynitrides, this method's mean error, and its root-mean-square error in a change, were: density 1% low and 5% (45 cases); Young's modulus 18% low and 21% (29 cases); index 1% high and 3% (34 cases); dielectric constant κ 3% low and 37% (76 cases); Tauc gap 13% low and 23% (31 cases, and 1 with no value). Over amorphous materials of all sorts, they were 1% high and 2% for 50 bond lengths, and 1% high and 13% for 53 coordination numbers. No formation energy or thermal conductivity was compared.", "properties": {"density": {"bar": "met", "least_change_taken_as_resolved": "12%"}, "Young's modulus": {"bar": "missed, with an error in a change of 21% (23% among films), against a bar of 11% and 64% for predicting no change", "least_change_taken_as_resolved": "26%"}, "refractive index": {"bar": "missed, with an error in a change of 4.1% among films, against a bar of 3.5% and 19% for predicting no change", "least_change_taken_as_resolved": "7%"}, "dielectric constant κ": {"bar": "missed, with an error in a change of 37% (45% among films), against a bar of 15% and 90% for predicting no change", "least_change_taken_as_resolved": "57%"}, "Tauc gap": {"bar": "missed, with an error in a change of 23%, against a bar of 9% and 39% for predicting no change", "least_change_taken_as_resolved": "26%"}, "mean bond length": {"bar": "missed, with an error in a change of 2.7% among films, against a bar of 2% and 22% for predicting no change", "least_change_taken_as_resolved": "4%"}, "mean coordination number": {"bar": "missed, with an error in a change of 13% (15% among films), against a bar of 10% and 69% for predicting no change", "least_change_taken_as_resolved": "17%"}}}, "atoms_in_the_cell": {"Ca": 8, "O": 64, "Si": 28}, "density_g_per_cm3": 2.52, "youngs_modulus_gpa": 72.446, "mean_coordination": 4.417, "mean_bond_length_angstrom": 1.841, "formation_energy_ev_per_atom": -3.063, "static_dielectric_constant": 5.623, "refractive_index": 1.547, "tauc_gap_ev": 7.027, "bulk_modulus_gpa": 47.319, "shear_modulus_gpa": 29.099, "electronic_dielectric_constant": 2.363, "hse06_gap_between_levels_at_gamma_ev": 6.122, "failures": [], "structure_from_the_learned_potential": {"cubic_cell_side_angstrom": 11.207, "positions_angstrom": {"Ca": [[8.978, 9.723, 7.537], [3.749, 7.173, 3.634], [10.96, 7.118, 10.442], [7.181, 7.733, 5.501], [8.142, 5.328, 8.162], [4.114, 9.935, 5.459], [8.683, 8.362, 1.504], [0.922, 10.952, 5.399]], "O": [[2.657, 10.689, 3.83], [3.348, 10.538, 1.083], [0.209, 7.745, 4.002], [1.797, 6.236, 2.344], [1.742, 3.133, 1.805], [7.63, 5.366, 5.98], [3.128, 0.666, 9.252], [10.056, 2.706, 5.525], [6.356, 3.073, 11.122], [5.614, 1.048, 7.346], [10.984, 6.28, 6.102], [5.961, 8.746, 1.395], [9.954, 0.11, 6.142], [2.05, 9.485, 8.628], [10.134, 5.882, 8.661], [8.82, 3.531, 11.122], [3.484, 4.609, 0.792], [7.049, 10.536, 8.874], [2.937, 5.062, 6.418], [9.728, 11.125, 2.426], [1.816, 6.456, 10.876], [0.285, 1.375, 3.827], [6.058, 5.251, 9.569], [10.659, 2.146, 1.487], [6.591, 9.911, 6.391], [0.987, 11.084, 1.776], [0.592, 8.836, 6.369], [6.337, 4.783, 3.669], [4.54, 10.008, 8.017], [8.306, 1.182, 4.231], [10.679, 8.899, 8.786], [7.732, 1.584, 1.716], [1.475, 3.103, 5.405], [2.629, 11.141, 6.702], [8.005, 1.773, 6.73], [7.518, 10.196, 2.935], [4.463, 3.058, 9.36], [5.144, 5.948, 5.556], [3.995, 1.909, 1.025], [0.725, 4.391, 7.606], [4.331, 6.591, 8.088], [5.325, 0.002, 2.432], [8.428, 4.794, 2.123], [3.94, 7.07, 1.292], [8.038, 9.84, 0.012], [2.216, 2.778, 10.463], [11.106, 3.942, 3.409], [6.906, 7.257, 8.075], [5.91, 3.322, 5.938], [5.299, 8.882, 3.877], [2.035, 8.689, 2.411], [2.586, 2.681, 7.705], [1.215, 7.019, 8.146], [7.701, 7.113, 3.307], [5.652, 0.094, 11.033], [7.986, 1.151, 10.385], [8.918, 6.328, 0.002], [10.824, 4.737, 0.927], [3.357, 7.697, 5.794], [6.309, 6.132, 1.334], [6.851, 3.199, 8.432], [10.878, 7.848, 1.433], [9.325, 8.327, 5.735], [5.423, 7.577, 10.354]], "Si": [[0.836, 8.61, 8.017], [8.236, 0.465, 2.795], [2.678, 6.058, 0.886], [5.989, 10.665, 7.654], [11.049, 0.826, 2.323], [0.13, 5.886, 7.647], [0.807, 7.599, 2.489], [1.968, 3.828, 6.774], [5.894, 3.652, 9.693], [3.041, 10.67, 8.163], [5.968, 9.725, 2.697], [3.067, 2.277, 9.177], [9.113, 1.366, 5.643], [5.688, 6.768, 8.971], [7.222, 5.738, 2.661], [5.44, 7.357, 0.737], [10.797, 7.776, 5.5], [6.326, 4.786, 5.305], [0.125, 2.86, 4.57], [0.19, 3.565, 1.854], [4.585, 0.384, 1.017], [6.552, 2.338, 7.067], [3.875, 6.39, 6.554], [2.917, 3.088, 0.699], [7.188, 10.921, 10.482], [9.188, 4.934, 0.688], [7.782, 2.334, 0.25], [2.308, 10.296, 2.323]]}}, "structure_relaxed_by_dft": {"cubic_cell_side_angstrom": 11.198, "positions_angstrom": {"Ca": [[8.974, 9.701, 7.531], [3.736, 7.169, 3.635], [10.947, 7.12, 10.434], [7.173, 7.733, 5.48], [8.134, 5.338, 8.162], [4.121, 9.949, 5.451], [8.664, 8.348, 1.502], [0.915, 10.926, 5.386]], "O": [[2.655, 10.672, 3.822], [3.358, 10.517, 1.076], [0.209, 7.737, 3.998], [1.796, 6.228, 2.34], [1.745, 3.15, 1.81], [7.626, 5.361, 5.982], [3.127, 0.662, 9.251], [10.059, 2.699, 5.538], [6.358, 3.085, 11.126], [5.605, 1.043, 7.356], [10.983, 6.262, 6.099], [5.959, 8.745, 1.398], [9.949, 0.092, 6.13], [2.05, 9.463, 8.635], [10.129, 5.878, 8.661], [8.82, 3.534, 11.101], [3.484, 4.614, 0.778], [7.048, 10.518, 8.868], [2.941, 5.065, 6.414], [9.729, 11.114, 2.429], [1.814, 6.464, 10.86], [0.286, 1.378, 3.824], [6.047, 5.259, 9.551], [10.654, 2.155, 1.483], [6.582, 9.904, 6.377], [0.997, 11.089, 1.763], [0.598, 8.816, 6.361], [6.32, 4.78, 3.669], [4.539, 9.99, 8.018], [8.307, 1.193, 4.232], [10.67, 8.873, 8.769], [7.734, 1.582, 1.713], [1.489, 3.104, 5.396], [2.613, 11.114, 6.702], [7.997, 1.758, 6.734], [7.517, 10.189, 2.947], [4.46, 3.056, 9.375], [5.144, 5.953, 5.56], [3.987, 1.907, 1.02], [0.732, 4.374, 7.606], [4.33, 6.611, 8.082], [5.325, 0.007, 2.43], [8.414, 4.781, 2.118], [3.933, 7.075, 1.292], [8.029, 9.836, 0.025], [2.203, 2.779, 10.455], [11.093, 3.947, 3.414], [6.913, 7.271, 8.071], [5.899, 3.318, 5.943], [5.291, 8.871, 3.878], [2.02, 8.681, 2.391], [2.607, 2.678, 7.695], [1.227, 7.0, 8.135], [7.682, 7.107, 3.298], [5.65, 0.1, 11.016], [7.978, 1.154, 10.372], [8.896, 6.333, 0.0], [10.813, 4.748, 0.932], [3.349, 7.707, 5.785], [6.297, 6.124, 1.326], [6.845, 3.197, 8.434], [10.855, 7.832, 1.429], [9.314, 8.308, 5.731], [5.417, 7.587, 10.346]], "Si": [[0.844, 8.59, 8.008], [8.237, 0.466, 2.798], [2.678, 6.061, 0.879], [5.985, 10.652, 7.651], [11.046, 0.831, 2.316], [0.136, 5.866, 7.645], [0.798, 7.587, 2.482], [1.979, 3.823, 6.769], [5.89, 3.659, 9.694], [3.037, 10.652, 8.166], [5.967, 9.72, 2.701], [3.066, 2.275, 9.175], [9.111, 1.36, 5.647], [5.688, 6.783, 8.963], [7.205, 5.726, 2.653], [5.434, 7.359, 0.736], [10.788, 7.757, 5.496], [6.317, 4.783, 5.307], [0.129, 2.863, 4.573], [0.19, 3.575, 1.859], [4.586, 0.385, 1.013], [6.547, 2.334, 7.071], [3.87, 6.398, 6.55], [2.913, 3.091, 0.696], [7.185, 10.915, 10.474], [9.178, 4.935, 0.683], [7.782, 2.336, 0.249], [2.308, 10.285, 2.309]]}}, "run_times": ["melt and quench on the learned potential PET-MAD-S 1.6 (with VASP's single points, to correct its pressure), 6 runs (98 to 100 atoms): 5,579 to 7,025 s each on 4 vCPUs (AMD EPYC).", "r²SCAN+rVV10 relaxation in VASP, 6 runs (98 to 100 atoms): 302 to 775 s each on 16 vCPUs (AMD EPYC, Intel Xeon).", "r²SCAN response to a field in VASP, 4 runs (98 to 100 atoms): 1,604 to 2,523 s each on 16 vCPUs (AMD EPYC, Intel Xeon).", "r²SCAN+rVV10 force constants in VASP, 4 runs (98 to 100 atoms): 427 to 807 s each on 16 vCPUs (AMD EPYC, Intel Xeon).", "r²SCAN+rVV10 elastic constants in VASP, with no result: 1,129 s on 16 vCPUs (AMD EPYC).", "HSE06 levels in VASP, 4 runs (98 to 100 atoms): 135 to 152 s each on 16 vCPUs (AMD EPYC, Intel Xeon).", "r²SCAN optical spectrum in VASP, 4 runs (98 to 100 atoms): 408 to 757 s each on 16 vCPUs (AMD EPYC).", "r²SCAN response to a field in VASP (again, by damped steps, as the Born charges had missed their sum rule) (100 atoms): 3,127 s on 16 vCPUs (AMD EPYC).", "r²SCAN+rVV10 elastic constants in VASP, 5 runs (98 to 100 atoms): 879 to 1,161 s each on 16 vCPUs (AMD EPYC, Intel Xeon)."]}